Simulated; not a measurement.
{"fragment": "BH2", "formula": "BH2", "covered_by": "Cl*, 6 in the cell, or 5.3 a nm²", "face": "Mo(110)", "about": "Part of a network of reactions for the thermal atomic layer deposition of Mo on itself. The slab was cut from the crystal at rev-vdW-DF2's lattice (a = 3.149 Å), and is 6.7 Å thick, with its lowest 50% of atoms held. In rev-vdW-DF2's tests of this slab with Cl, CO and an adatom, a finer k-mesh than the energies' moved an energy of adsorption by up to 0.03 eV (1.5%), a wider cell (where the site was the same) by 0.02 eV (0.8%), and more held layers by 0.02 eV (0.9%), where the percentages are of those energies' mean size. ", "method": "Plane-wave PAW DFT in our DFT code. rev-vdW-DF2 made the structures and vibrations, from starts that learned potentials proposed, and r²SCAN+rVV10, optB88-vdW and RPBE are single points on those structures. optB88-vdW is close kin to rev-vdW-DF2, so their agreement shows little. RPBE has no dispersion, so it binds large fragments too weakly, to the slab and to each other. A star marks what is adsorbed. Energies are electronic, with no zero-point energy unless they say so. PET-MAD ran with D3 dispersion. The slab is Mo64, with its lowest 32 atoms held, in a cell of 1.12 nm² by 22.5 Å, with a dipole correction. Its k-mesh is 2×2 shifted for structures and 3×3 for energies, which are extrapolated from a Gaussian smearing of 0.2 eV. Each energy had a search for lower electronic states. rev-vdW-DF2's also tested for a magnet, and the other methods have spin only where it found one. In a bond or a structure the slab's atoms are marked (s) and the layer's (l), and z is from the slab's highest atom under the layer alone. Atoms count as bonded within 1.22 times the sum of their covalent radii plus 0.1 Å, and hollows of different stacking aren't told apart. Wavenumbers are with the slab held still, so by the reduced mass the stretch of a bond to one of its atoms is too low, by up to about half where that atom is much the lighter. The layer is held still too, so the stretch of a heavy atom's bond to one of its light atoms can be several times too low. The layer's copies are spectators, and whatever the equation names is added to them. Every structure has that same count, which stay whole on the slab but are arranged anew, and its energy is taken against the layer alone, as its own search arranged it, which needn't be the lowest way. What is added can squeeze the spectators into the rest of a small cell, which can cost more than on a wide face at this coverage. Only a metal atom that is added, bare or in a complex, may bond to spectators, and not if one of its ligands is their like. Any other bond to one counts as another species, and so as another step. Whether such a layer would form, or last at a process's temperature, isn't tested here.", "the_layer_alone_in_rev-vdW-DF2": {"copies_by_their_bonds": {"Cl to 3 Mo": 6}}, "known_errors": ["Against 9 binding energies of H, O and small molecules on Ru, Rh and Ir, derived from measurements, the mean absolute error was 0.33 eV (29% of the mean size) in rev-vdW-DF2, 0.49 (43%) in r²SCAN+rVV10, 0.33 (29%) in optB88-vdW and 0.29 (25%) in RPBE. In rev-vdW-DF2, all of them were too strong. RPBE's error is mostly that of NH₃ and two alkanes, which it binds too weakly or not at all. In rev-vdW-DF2, 7 differences between them of over 0.2 eV (0.61 on average) were 25% off, and 100% had the right sign. So rev-vdW-DF2 missed our pass mark (0.2 eV and 25%, with differences under 50% off and 85% right in sign). Trends between faces are barely tested. No measured case had a halogen, a precursor or a large ligand, or was on Mo or a compound.", "That check is of clean faces. Among spectators only two values were checked, water's binding among O on Ru and CO's barrier to burning among O on Rh (with 0.44 of a layer, against the measured 0.5), and the mean absolute error was 0.18 eV (20% of the mean size) in rev-vdW-DF2, 0.33 (37%) in r²SCAN+rVV10, 0.18 (21%) in optB88-vdW and 0.27 (30%) in RPBE. These are too few for a pass.", "A lower arrangement may exist. A fragment that is no step's reactant has seldom had such a start.", "Of 161 random states and tops on covered faces, a search twice as long from another seed found one lower by over 0.1 eV for 29 (18%), by 1.12 eV at most, and only a higher one for 25. It found one for 1 of the 2 that had none.", "In 14 random cases with no spin in the narrower cells, VASP's r²SCAN+rVV10 gave the saddles' heights over their two ends within 0.008 eV of this program's on average (1.0% of their mean size), and 0.04 eV at worst."], "search": "The learned potential PET-MAD relaxed 72 starts, and then 32 changes to the lowest. Some were set aside, as it bonded to a spectator (4 starts). Another learned potential relaxed the lowest again. DFT relaxed 4 of the proposed structures.", "reaction": "BH3(g) → BH2* + 0.5 H2(g)", "its_energy_eV": {"covered": {"rev-vdW-DF2": -2.1, "r²SCAN+rVV10": -2.22, "optB88-vdW": -1.95, "RPBE": -1.61, "range": "0.61 eV, 31% of their mean size (0.27 eV without RPBE)", "signs": "agree"}, "clean": {"rev-vdW-DF2": -2.46, "r²SCAN+rVV10": -2.66, "optB88-vdW": -2.31, "RPBE": -2.05}}, "rise_from_the_clean_face_eV": {"rev-vdW-DF2": 0.37, "r²SCAN+rVV10": 0.43, "optB88-vdW": 0.36, "RPBE": 0.44, "range": "0.08 eV, 20% of their mean size (0.07 eV without RPBE)", "signs": "agree"}, "in_rev-vdW-DF2": {"bonded": "B to 4 Mo; H to 1 Mo", "bonded_on_the_clean_face": "B to 4 Mo; H to 1 Mo (×2)", "bonds_to_the_slab_Å": {"B1–Mo(s)": [2.19, 2.29, 2.56, 2.67], "H2–Mo(s)": [1.88]}, "own_bonds_Å": {"B1–H2": 1.3, "B1–H3": 1.21}, "bader_charge_e": -0.63, "bader_charges_e": {"B1": 0.4, "H2": -0.49, "H3": -0.54}, "work_function_eV": {"the_layer_alone": 4.61, "with_it": 4.78}, "wavenumbers_cm-1": "222 364 474 484 603 663 1405 1853 2503", "to_the_nearest_spectators_Å": ["B1–Cl(l) 3.43", "B1–Cl(l) 3.45", "B1–Cl(l) 3.45"], "structure_Å": "B1 0.00 0.00 1.49; H2 0.68 1.08 1.74; H3 -0.33 -0.41 2.58; Mo(s) -1.01 -1.33 -0.07; Mo(s) -1.84 1.21 -0.02; Mo(s) 1.65 -1.36 0.09; Mo(s) 0.84 1.20 -0.13; Cl(l) -1.66 2.98 1.83; Cl(l) -2.53 -2.31 1.83; Cl(l) 3.41 -0.47 1.82"}, "run_times": ["a search for a fragment's layers with the learned potential PET-MAD (80 atoms): 1,005 s on 16 vCPUs (AMD EPYC).", "anneals by molecular dynamics, and relaxations with a learned potential, and not DFT (70 atoms): 75 s on one shared H100.", "relaxations with a learned potential, and not DFT, 2 runs (70 to 73 atoms): 1 s each on one shared H100.", "rev-vdW-DF2 relaxation of a slab in our DFT code, 9 runs (70 to 73 atoms): 36 to 185 s each on 16 vCPUs (AMD EPYC, Intel Xeon).", "rev-vdW-DF2 single point on a slab in our DFT code, with a search for lower electronic states, 3 runs (70 to 73 atoms): 20 to 819 s each on 16 vCPUs (AMD EPYC, Intel Xeon).", "a search for a fragment's poses with the learned potential PET-MAD (67 atoms): 129 s on 16 vCPUs (AMD EPYC).", "a search for a fragment's poses among spectators with the learned potential PET-MAD (73 atoms): 159 s on 16 vCPUs (Intel Xeon).", "r²SCAN+rVV10 single point on a slab in our DFT code, with a search for lower electronic states, 2 runs (70 to 73 atoms): 107 to 148 s each on 16 vCPUs (AMD EPYC).", "optB88-vdW single point on a slab in our DFT code, with a search for lower electronic states, 2 runs (70 to 73 atoms): 40 to 81 s each on 16 vCPUs (AMD EPYC, Intel Xeon).", "RPBE single point on a slab in our DFT code, with a search for lower electronic states, 2 runs (70 to 73 atoms): 29 to 41 s each on 16 vCPUs (AMD EPYC).", "rev-vdW-DF2 force constants of an adsorbate by finite differences in our DFT code (73 atoms): 577 s on 16 vCPUs (Intel Xeon)."]}